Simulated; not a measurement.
{"formula": "Ni5Al", "space_group": "P-62m", "property": "Bader charges", "method": {"name": "r²SCAN, with Bader's analysis of the density", "program": "our DFT code", "known_error": "In our tests on over 100 crystals, our DFT code's and VASP's mean charges of an element differed by 0.01 e in the median, and by about 0.3 e at most, in perchlorates, where our DFT code's match a calculation with all the electrons."}, "notes": ["Sites are numbered by element in the order of the structure's list, and are given only where an element's atoms differ by 0.05 e or more.", "A Bader charge is not an oxidation state: in a salt it's usually smaller, and in an alloy it also counts how the atoms share the space.", "Our own script averages the atoms' charges, and gives any maximum of the density on a bond between two like atoms of a non-metal or metalloid to those atoms.", "Electrons between the atoms, as in an electride, count as an atom's unless the density has a maximum there.", "The remaining notes are on the crystal's structure and ground state.", "r²SCAN can give a metal moments that are too large, or that the real one lacks, and can choose the wrong order."], "caution": "The crystal's structure or ground state is in some doubt; see the notes after the results.", "structure": {"cell": {"a": 4.313, "c": 4.034}, "sites": [["Ni", "2c", "1/3", "2/3", 0], ["Ni", "3g", 0.3427, 0, 0.5], ["Al", "1a", 0, 0, 0]], "relaxed_in": "r²SCAN", "starting_structure": "a calculated one from the Alexandria database"}, "values": {"mean_charges_e": {"Ni": -0.41, "Al": 2.03}, "charges_of_unlike_sites_e": {"Ni1": -0.53, "Ni2": -0.32}, "mean_basin_volumes_Å3": {"Ni": 12.0, "Al": 5.0}}, "ground_state": {"method": "r²SCAN", "program": "our DFT code", "energy_above_hull_meV_per_atom": 57, "magnetic_order": "ferromagnetic"}, "notes_on_the_results": {"notes": ["The remaining notes are on the crystal's structure and ground state.", "Another structure of this formula, one from Alexandria in space group Cmmm, lies 40 meV per atom below the crystal."]}, "run_times": {"this_property": ["Our DFT code, r²SCAN single point with Bader charges (6 atoms, 12×12×12 k-mesh, spin-polarised): 2.5 min on 4 vCPUs (Intel Xeon)."]}}